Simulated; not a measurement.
{"formula": "MgZnSe2", "space_group": "R3m", "property": "point defect", "of": {"defect": "interstitial H"}, "method": {"name": "DD-RSH-CAM supercell at one k-point, with the atoms held where r²SCAN+rVV10 left them after a search in PBEsol, and corrected for its size", "program": "VASP 6.6.1, with our DFT code for the band gap and the permittivities, and pydefect 0.10.1 for the correction", "known_error": "Hydrogen's levels were 0.13 eV from measured ones on average in eight semiconductors."}, "notes": ["Charges from +1 to −1 were calculated, in a supercell of 48 atoms whose images lie 10.8 Å apart. There, at one mean-value k-point, away from Γ, VASP relaxed twelve defect structures with PBEsol, and then, with r²SCAN+rVV10, the best at each charge that the defect held. A relaxation stops, often at its first step in the second functional, once it is predicted to gain under 4 meV more in the first or 8 meV in the second, and that gain is counted. One that runs out of steps may have up to 50 meV left. The size correction (after Kumagai and Oba) uses a static permittivity of 7.7 to 8.2 by axis.", "VASP then ran DD-RSH-CAM on four of the defect's structures and on the perfect cell, with the atoms held. Those are the states that were stable in r²SCAN or might become so, and the hybrid hasn't tested any other charge. The valence-band top is the perfect cell's highest level, moved by r²SCAN's step from its k-point to the true top, and the gap of 3.6 eV is DD-RSH-CAM's by our DFT code. DD-RSH-CAM's share of exact exchange falls from 100% at short range to 19% at long range, which is the inverse of the crystal's electronic permittivity, and is half way between at 0.4 Å.", "Only its likeliest places were calculated, so a lower one may have been missed. Only the nearest neighbours are listed, so longer bonds may be left out.", "The remaining notes are on the crystal's structure and ground state.", "The gap in r²SCAN+rVV10 is typically 20 to 30% too narrow, by our tests."], "caution": "The crystal's structure or ground state is in some doubt; see the notes after the results.", "values": {"host_band_gap_eV": 3.58, "stable_charges": [1, -1], "transition_levels": [{"charges": "+1/-1", "above_valence_band_eV": 2.21, "below_conduction_band_eV": 1.37}]}, "structure": {"cell": {"a": 4.084, "c": 20.106}, "sites": [["Mg", "3a", 0, 0, 0], ["Zn", "3a", 0, 0, 0.5001], ["Se", "3a", 0, 0, 0.1279], ["Se", "3a", 0, 0, 0.6216]], "relaxed_in": "r²SCAN+rVV10", "starting_structure": "a calculated one from the Alexandria database"}, "ground_state": {"method": "r²SCAN+rVV10", "program": "our DFT code", "energy_above_hull_meV_per_atom": 32, "magnetic_order": "none"}, "notes_on_the_results": {"notes": ["As the Fermi level rises through the gap, the defect's charge goes from +1 to −1. (+1/−1) lies 2.21 eV above the valence-band top and 1.37 eV below the conduction-band bottom. It takes more than one electron at once (negative U), and there the charge 0 lies 0.71 eV higher.", "Counting from the valence-band top, the study from r²SCAN+rVV10's energies, in HSE06's gap of 2.8 eV, has (+1/−1) at 1.66 eV. That puts (+1/−1) 1.11 eV below HSE06's conduction-band bottom.", "At a charge of +1, it has 1 Se at 1.49 Å, and one Zn atom has moved 0.7 Å away from it. At a charge of −1, it has 3 Mg at 1.99 to 2.03 Å.", "The remaining notes are on the crystal's structure and ground state.", "Another structure of this formula, one from Alexandria in space group Pna2_1, lies 8 meV per atom below the crystal."]}, "run_times": {"this_property": ["Our DFT code, r²SCAN DFPT permittivity and Born charges with their ground state (4 atoms, 196 k-points, further k-points of its own for the field's response): 39 s on 4 vCPUs (AMD EPYC).", "Our DFT code, RPA@r²SCAN dielectric matrix at one q-point with its ground state (4 atoms, 4 k-points, 869 empty bands, 150 eV screening cutoff): 8 s on 4 vCPUs (AMD EPYC).", "Our DFT code, DD-RSH-CAM single point (4 atoms, 108 k-points): 13 s on 16 vCPUs (AMD EPYC).", "Our DFT code, r²SCAN single point, 2 runs (4 atoms): 5 s (108 k-points) and 8 s (500 k-points) on 4 vCPUs (AMD EPYC).", "Our DFT code, r²SCAN single point with band energies, 2 runs (4 atoms, 108 k-points): 4 s (bands at 3 k-points) and 6 s (bands at 68 k-points) on 4 vCPUs (AMD EPYC).", "Our DFT code, HSE06 single point (4 atoms, 108 k-points): 12 s on 16 vCPUs (AMD EPYC).", "Our DFT code, r²SCAN single point with band energies (4 atoms, 196 k-points, bands at 4 k-points): 4 s on 4 vCPUs (AMD EPYC).", "Our DFT code, r²SCAN DFPT Γ-point phonons, permittivity and Born charges with their ground state (4 atoms, 196 k-points, further k-points of its own for the field's response): 30 s on 4 vCPUs (AMD EPYC).", "pydefect, finite-size charge corrections, 18 runs: 2 to 3 s each on 4 vCPUs, summing to 41 s.", "Its runs, timed or not, include those on the perfect crystal, and the semilocal search for the defect's structures."]}}